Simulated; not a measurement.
{"formula": "Mg4TiN4", "space_group": "P-1", "property": "lattice thermal conductivity", "of": {"temperature_K": 600}, "method": {"name": "the phonons' Boltzmann equation with three-phonon, four-phonon and isotope scattering, and wave-like tunnelling between branches, on forces from r²SCAN", "program": "The DFT code, phono3py 4.13 and FourPhonon 1.3, with our own scripts for the force constants", "known_error": "In our test of r²SCAN near 300 K on 44 crystals that are bonded in three dimensions, it lay typically 13% above single crystals' measured values and 50% above polycrystals', and one in ten was off by a factor of 2."}, "notes": ["The crystal is taken as perfectly ordered, and any mixing of its elements on one kind of site, as in a solid solution, would usually lower the conductivity, and greatly if their masses differ widely.", "The conductivity is a mean over directions, for the perfect lattice as it is at 0 K, whether or not that survives to this temperature.", "The force constants were fitted to the forces in 142 randomly displaced supercells, with Born charges found by perturbation theory with r²SCAN.", "The strongest bonds set the cubic forces' share, which says little of a loosely held atom.", "The carriers' medians are weighted by the heat that each mode carries, and that of the free path needn't be the product of the other two. These medians follow whichever modes still carry the heat, so more scattering can raise them.", "Branches are counted from the lowest at each wavevector.", "The phonons' mesh has 405 wavevectors, and a listed mode's share of the heat is that of all its equivalent wavevectors together. The modes nearest Γ also stand for the longer waves that the mesh misses, so their shares, and those of the lowest frequencies, depend on the mesh.", "Tunnelling between branches is in the conductivity, and is left out of the shares of the heat and of the medians.", "The grains' walls are taken to scatter every phonon. The values by axis within one grain have the bulk crystal's tunnelling.", "An element's sites are numbered in the order in which the structure lists them.", "Wavevectors q are in the reciprocal axes of the conventional cell.", "The remaining notes are on the crystal's structure and ground state.", "The gap in r²SCAN is typically 20 to 30% too narrow, by our tests."], "values": {"conductivity_W_per_m_K": 6.3, "conductivity_by_axis_W_per_m_K": {"a": 6.1, "b": 6.3, "c": 6.1}, "principal_conductivities_W_per_m_K": [5.9, 6.1, 7.0], "isotopically_pure_conductivity_W_per_m_K": 6.4, "conductivity_in_100_nm_grains_W_per_m_K": 5.0, "conductivity_by_axis_within_one_100_nm_grain_W_per_m_K": {"a": 4.9, "b": 5.1, "c": 4.7}, "frequency_below_which_heat_is_carried_in_100_nm_grains_cm-1": {"50%": 127, "90%": 303}, "percent_of_heat_by_the_lowest_three_branches_in_100_nm_grains": 67, "lattice_thermal_diffusivity_mm2_per_s": 2.0, "isochoric_heat_capacity_MJ_per_m3_K": 3.2, "heat_carriers": {"median_free_path_nm": 19, "median_speed_km_per_s": 4.9, "median_lifetime_ps": 3.5, "percent_of_heat_capacity_that_carries_half_the_heat": 0.8}, "frequency_below_which_heat_is_carried_cm-1": {"50%": 106, "90%": 271}, "percent_of_heat_by_frequency_cm-1": {"0 to 50": 11, "50 to 100": 36, "100 to 150": 23, "150 to 200": 14, "200 to 250": 5, "250 to 300": 4, "300 to 350": 3, "350 to 400": 2, "over 400": 4}, "percent_of_heat_by_branch": {"1": 18, "2": 34, "3": 22, "4": 4, "5": 4, "6": 1, "7 to 54": 16}, "modes_that_carry_the_most_heat": [{"branch": 3, "at": "q = (1/9, 0, 0)", "equivalent_wavevectors": 2, "frequency_cm-1": 68, "speed_km_per_s": 9.1, "lifetime_ps": 12, "percent_of_heat": 2.9}, {"branch": 2, "at": "q = (0, 1/9, 1/5)", "equivalent_wavevectors": 2, "frequency_cm-1": 55, "speed_km_per_s": 5.7, "lifetime_ps": 26, "percent_of_heat": 2.9}, {"branch": 2, "at": "q = (0, 0, 1/5)", "equivalent_wavevectors": 2, "frequency_cm-1": 43, "speed_km_per_s": 5.1, "lifetime_ps": 31, "percent_of_heat": 2.8}, {"branch": 3, "at": "q = (0, 0, 1/5)", "equivalent_wavevectors": 2, "frequency_cm-1": 77, "speed_km_per_s": 8.8, "lifetime_ps": 8.1, "percent_of_heat": 2.2}, {"branch": 3, "at": "q = (0, 1/9, 0)", "equivalent_wavevectors": 2, "frequency_cm-1": 70, "speed_km_per_s": 9.0, "lifetime_ps": 8.5, "percent_of_heat": 2.1}, {"branch": 2, "at": "q = (1/9, 1/9, 0)", "equivalent_wavevectors": 2, "frequency_cm-1": 48, "speed_km_per_s": 5.6, "lifetime_ps": 21, "percent_of_heat": 2.0}, {"branch": 2, "at": "q = (1/9, 0, −1/5)", "equivalent_wavevectors": 2, "frequency_cm-1": 63, "speed_km_per_s": 5.6, "lifetime_ps": 17, "percent_of_heat": 1.5}, {"branch": 3, "at": "q = (0, 1/9, 1/5)", "equivalent_wavevectors": 2, "frequency_cm-1": 81, "speed_km_per_s": 8.2, "lifetime_ps": 6.2, "percent_of_heat": 1.4}], "heat_capacity_weighted_anharmonic_linewidth_percent_of_frequency": 2.7, "cubic_forces_at_classical_thermal_displacements_percent_of_harmonic": 19, "four_phonon_percent_of_heat_carrying_phonons_scattering": 8, "tunnelling_percent_of_conductivity": 15}, "structure": {"cell": {"a": 5.424, "b": 5.443, "c": 8.218, "alpha": 70.68, "beta": 83.59, "gamma": 68.87}, "sites": [["Mg", "2i", 0.2267, 0.3235, 0.2957], ["Mg", "2i", 0.2366, 0.5549, 0.9259], ["Mg", "2i", 0.242, 0.9793, 0.0867], ["Mg", "2i", 0.2548, 0.7401, 0.5028], ["Ti", "2i", 0.2222, 0.1072, 0.7301], ["N", "2i", 0.0063, 0.9148, 0.696], ["N", "2i", 0.01, 0.309, 0.8792], ["N", "2i", 0.3404, 0.3196, 0.5267], ["N", "2i", 0.4929, 0.8088, 0.8915]], "relaxed_in": "r²SCAN", "starting_structure": "a calculated one from the Materials Project"}, "ground_state": {"method": "r²SCAN", "program": "dft", "energy_above_hull_meV_per_atom": 34, "magnetic_order": "none"}, "notes_on_the_results": {"notes": ["The direction of the lowest principal value lies 31° from a.", "The conductivity would be 8% higher without four-phonon scattering, and unchanged in the relaxation-time approximation.", "Our own correction for the longest sound waves, which phono3py's mesh samples poorly, gives 12% of the conductivity.", "Tunnelling isn't calculated again for the mean values without four-phonon scattering, with one isotope of each element and in grains, but is held at 0.94 W/(m K).", "By the fitted force constants, the lowest optical mode at Γ is 167 cm⁻¹, with 65% of its kinetic energy on Mg (35% on Mg4 and 14% on Mg3) and 35% on N (21% on N3); and the lowest mode of the waves that double the cell, at q = (0, 0, 1/2), is 75 cm⁻¹, with 54% of its kinetic energy on Mg (19% on Mg3 and 19% on Mg2), 23% on Ti and 23% on N.", "A separate calculation of its harmonic spectrum, by frozen waves, found no imaginary mode at its own wavevectors."]}, "run_times": {"this_property": ["Drawing of randomly displaced supercells: 4 s on 4 vCPUs (AMD EPYC).", "r²SCAN single point, 120 runs: from 7 s (54 atoms, 2×2×2 k-mesh) to 29 s (90 atoms, 12 k-points) on 16 vCPUs (AMD EPYC), summing to 28 min.", "r²SCAN single point, 26 runs: from 17 s (54 atoms, 4 k-points) to 26 s (72 atoms, 4 k-points) on 4 vCPUs (AMD EPYC), summing to 9.4 min.", "r²SCAN DFPT permittivity and Born charges with their ground state (18 atoms, 75 k-points, further k-points of its own for the field's response): 27 s on 16 vCPUs (AMD EPYC).", "phono3py and FourPhonon, phonon Boltzmann transport with three-phonon scattering and randomly sampled four-phonon processes, after a fit of force constants to given forces (18 atoms, 405 three-phonon q-points): 15 min on 16 vCPUs (AMD EPYC).", "Together these used 12 vCPU-hours."]}}